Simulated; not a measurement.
{"formula": "Y3Mg3PtAl2", "space_group": "P-62m", "property": "Bader charges", "method": {"name": "r²SCAN, with Bader's analysis of the density", "program": "our DFT code", "known_error": "In our tests on over 100 crystals, our DFT code's and VASP's mean charges of an element differed by 0.01 e in the median, and by about 0.3 e at most, in perchlorates, where our DFT code's match a calculation with all the electrons."}, "notes": ["A Bader charge is not an oxidation state: in a salt it's usually smaller, and in an alloy it also counts how the atoms share the space.", "Our own script averages the atoms' charges, and gives any maximum of the density on a bond between two like atoms of a non-metal or metalloid to those atoms.", "Electrons between the atoms, as in an electride, count as an atom's unless the density has a maximum there.", "The values leave out spin–orbit coupling."], "structure": {"cell": {"a": 7.388, "c": 4.367}, "sites": [["Y", "3f", 0.4062, 0, 0], ["Mg", "3g", 0.7645, 0, 0.5], ["Pt", "1a", 0, 0, 0], ["Al", "2d", "1/3", "2/3", 0.5]], "relaxed_in": "r²SCAN", "starting_structure": "a calculated one from the Open Quantum Materials Database"}, "values": {"mean_charges_e": {"Y": 1.51, "Mg": 1.38, "Pt": -3.59, "Al": -2.54}, "mean_basin_volumes_Å3": {"Y": 18.2, "Mg": 7.9, "Pt": 46.0, "Al": 41.0}}, "ground_state": {"method": "r²SCAN", "program": "our DFT code", "energy_above_hull_meV_per_atom": 10, "magnetic_order": "none"}, "run_times": {"this_property": ["Our DFT code, r²SCAN single point with Bader charges (9 atoms, 539 k-points): 24 s on 4 vCPUs (AMD EPYC)."]}}